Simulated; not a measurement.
{"formula": "CaPu2I6", "space_group": "C2/m", "property": "orbital make-up of the electronic states", "method": {"name": "r²SCAN+rVV10, with Löwdin's projections of the states", "program": "our DFT code", "known_error": "In our tests on 61 crystals, our DFT code and VASP agreed within 0.05 eV on a centre and 1 point on a share nine times in ten, but another choice of orbitals often changes a share by 10 to 60% of itself, and typically moves a centre by 0.1 eV, or by 0.3 for an early metal's d and 0.7 for a metal's p."}, "notes": ["Our DFT code projects the states on free atoms' orbitals, made orthogonal by Löwdin's method, and our own script averages over energy, so counts and shares are approximate.", "A shell's centre is the mean energy of the middle 80% of its filled states, over all its element's atoms, and its marks are the means around their 10% and 90% points. Its count includes its share of the bonds, so a formally empty shell has one too.", "Energies are from the Fermi level, and states are counted down to −12 eV, or −17 for Pu 6d and I 5p. A shell may have gaps between its marks, so its centre is a mean and needn't be a level. Weight in a distant band can pull a mark far out, and the centre too.", "In reality the 5f states of Pu are much changed by spin–orbit coupling and by correlation, which are left out, so their figures are only a rough guide.", "Densities of states are of both spins, and are converged to about 5%, except beside narrow peaks and in dips. Those at the Fermi level are averaged over about 0.1 eV, so beside a steep edge they take in its tail.", "The rest of the states lies in shells that aren't named, such as most elements' outer s, or in no orbital, as between the atoms. Most metals' empty p shells aren't projected on, so their neighbours' counts and shares take in part of that weight.", "The empty d shell of Ca is projected on for the shares, and not for the counts.", "The d shells of Ca and Pu are wide enough to take in part of the neighbours' states, so their weight in the filled states and at the Fermi level can be too high.", "These states are calculated without spin–orbit coupling, which would split I 5p.", "The remaining notes are on the crystal's structure and ground state.", "A partly filled 5f shell has several states in r²SCAN, and a calculation can end in one that is up to 0.1 eV per atom above the lowest, with another gap and another ranking of the magnetic orders. In our tests, r²SCAN's volumes for metals with moments on plutonium ran from 6% too small to 10% too large. In our tests, r²SCAN put plutonium's dihalides, Pu₂Cl₅ and Pu₂Br₅ 50 to 150 meV per atom below mixtures of the metal and the trihalide. That is doubtful, since a study of the phase diagram of Pu and PuCl₃ found no lower chloride (Los Alamos report LADC-5728).", "The ground state's moments on plutonium are the spins alone, without the orbital moments that spin–orbit coupling brings. The real moments on plutonium, and their order, may be quite different, and in many such metals they vanish.", "DFT can miss strong correlation in the 5f bands of plutonium, so the real states at the Fermi level may be quite different.", "Without a U, r²SCAN+rVV10 can turn an insulating oxide or halide with moments into a metal.", "r²SCAN+rVV10 can give a metal moments that are too large, or that the real one lacks, and can choose the wrong order."], "caution": "The crystal's structure or ground state is in some doubt; see the notes after the results.", "structure": {"cell": {"a": 16.273, "b": 4.402, "c": 10.472, "beta": 103.12}, "sites": [["Ca", "2a", 0, 0, 0], ["Pu", "4i", 0.3313, 0, 0.662], ["I", "4i", 0.0227, 0, 0.3051], ["I", "4i", 0.3122, 0, 0.3531], ["I", "4i", 0.3608, 0, 0.9766]], "relaxed_in": "r²SCAN+rVV10", "starting_structure": "a calculated one from the Alexandria database"}, "values": {"filled_shells": {"Pu 6d": {"electrons_per_atom": 1.8, "centre_eV": null, "lower_mark_eV": null, "upper_mark_eV": -1.6}, "Pu 5f": {"electrons_per_atom": 5.8, "centre_eV": -0.77, "lower_mark_eV": -1.6, "upper_mark_eV": -0.3}, "I 5p": {"electrons_per_atom": 5.3, "centre_eV": -4.59, "lower_mark_eV": -5.6, "upper_mark_eV": -3.9}}, "states_at_the_fermi_level_per_eV_per_atom": 0.21, "mean_states_per_eV_per_atom_in_ranges_from_the_fermi_level": {"−1.5 to 0 eV": 0.89, "−0.3 to 0 eV": 0.48, "0 to 0.3 eV": 0.53, "0 to 1.5 eV": 0.6}, "shares_at_the_fermi_level_percent": {"Pu 5f": 56, "Pu 6d": 30, "I 5p": 7, "Ca 3d": 4, "the rest": 3}, "states_at_the_fermi_level_per_eV_per_atom_of_its_element": {"Ca 3d": 0.078, "Pu 6d": 0.29, "Pu 5f": 0.53, "I 5p": 0.021}}, "ground_state": {"method": "r²SCAN+rVV10", "program": "our DFT code", "energy_above_hull_meV_per_atom": 33, "magnetic_order": "ferrimagnetic", "kind_of_order_is_decided_in_this_method": false}, "notes_on_the_results": {"notes": ["Part of Pu 6d lies far down, among the s bands, which pull its lower mark down to −14.7 eV, and can pull its centre too, which comes out at −5.93 eV, so neither is given as a value.", "Within 1.5 eV of the Fermi level the density of states, per eV and atom and averaged over about 0.1 eV, is highest (1.97) at −0.50 eV. It stays above half of that from −0.62 to −0.28 eV. Within 1.5 eV of the Fermi level it is lowest (0.13) at −0.80 eV.", "The remaining notes are on the crystal's structure and ground state.", "Its opposed Pu moments are equal, as in an antiferromagnet, and it counts as ferrimagnetic only because the cell that was calculated lacks the symmetry that relates their sites in the structure that is given.", "In its magnetic order, a distortion shifts atoms by up to 0.02 Å, which is averaged out in the structure that is given.", "Spin–orbit coupling takes the ground state's density of states at the Fermi level from 0.21 to 0.56 per eV per atom. So large a change may come from a sharp peak, and is then unreliable."]}, "run_times": {"this_property": ["Our DFT code, r²SCAN+rVV10 single point with density of states, with its SCF unconverged, 2 runs (18 atoms, 9×9×9 k-mesh, 16×16×16 k-mesh for the density of states, spin-polarised): 34 to 53 min each on 32 vCPUs (Intel Xeon).", "Our DFT code, r²SCAN+rVV10 single point with density of states, out of memory, 2 runs (18 atoms, 9×9×9 k-mesh, 16×16×16 k-mesh for the density of states, spin-polarised): 5 to 10 s each on 32 vCPUs (Intel Xeon).", "Our DFT code, r²SCAN+rVV10 single point with density of states, 2 runs (18 atoms, 9×9×9 k-mesh, 16×16×16 k-mesh for the density of states, spin-polarised): 58 to 67 min each on 32 vCPUs (Intel Xeon).", "Together these used 113 vCPU-hours.", "Of these, the runs added for the analysis of the shells (methods run: r²SCAN+rVV10) used 64 vCPU-hours.", "Of these, the runs added for the analysis of the Fermi level (methods run: r²SCAN+rVV10) used 49 vCPU-hours.", "A calculation may also rest on runs that weren't added for it."]}}